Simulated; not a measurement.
{"formula": "Cu6GaO8", "space_group": "Fm-3m", "property": "magnetic ordering temperature, exchange couplings and magnons", "method": {"name": "r²SCAN linear response, with a classical Monte Carlo", "program": "The DFT code and UppASD 6.0.2"}, "notes": ["These values belong to the calculated collinear order, which may well not be the real one, and another order would have others.", "The spins are turned slightly, with all the electrons free to relax, and the energy is mapped on E = −Σ J e·e over pairs of unit vectors, so a positive J favours parallel spins.", "The model leaves out anisotropy, which can hold a collinear order against a small gain.", "The Curie–Weiss temperature is much rougher than an ordering temperature, and can have the wrong sign where couplings compete.", "A coupling's neighbours are the number of such pairs that an atom of its first site has, on average.", "The remaining notes are on the crystal's structure and ground state.", "Without a U, r²SCAN can turn an insulating oxide or halide with moments into a metal.", "r²SCAN can give a metal moments that are too large, or that the real one lacks, and can choose the wrong order."], "caution": "Some of these results are doubtful; see the notes after them.", "values": {"curie_temperature_K": null, "mean_field_temperature_K": null, "curie_weiss_temperature_K": -151, "model_keeps_the_order": false, "magnon_bandwidth_meV": null, "mean_spins_with_what_they_induce_μB": {"Cu": 0.72}, "chief_couplings": [{"pair": "Cu–Cu", "distance_Å": 3.19, "neighbours": 1.6, "spins": "opposed", "J_meV": -8.8}, {"pair": "Cu–Cu", "distance_Å": 3.19, "neighbours": 3.2, "spins": "half opposed", "J_meV": -1.8}, {"pair": "Cu–Cu", "distance_Å": 3.19, "neighbours": 1.6, "spins": "parallel", "J_meV": 1.3}, {"pair": "Cu–Cu", "distance_Å": 4.51, "neighbours": 1.6, "spins": "opposed", "J_meV": -5.5}, {"pair": "Cu–Cu", "distance_Å": 4.51, "neighbours": 1.6, "spins": "opposed", "J_meV": -3.2}, {"pair": "Cu–Cu", "distance_Å": 4.51, "neighbours": 1.6, "spins": "opposed", "J_meV": 0.5}, {"pair": "Cu–Cu", "distance_Å": 5.52, "neighbours": 12.8, "spins": "half opposed", "J_meV": {"from": -2.5, "to": 0.1}}, {"pair": "Cu–Cu", "distance_Å": 6.37, "neighbours": 12, "spins": "parallel", "J_meV": {"from": -4.2, "to": 2.7}}, {"pair": "Cu–Cu", "distance_Å": 7.12, "neighbours": 12.8, "spins": "half opposed", "J_meV": {"from": -1.0, "to": 0.1}}, {"pair": "Cu–Cu", "distance_Å": 9.56, "neighbours": 19.2, "spins": "half opposed", "J_meV": {"from": -0.11, "to": 0.38}}]}, "structure": {"cell": {"a": 9.011}, "sites": [["Cu", "24d", 0, 0.25, 0.25], ["Ga", "4a", 0, 0, 0], ["O", "32f", 0.1386, 0.1386, 0.1386]], "relaxed_in": "r²SCAN", "starting_structure": "a calculated one, made by putting other elements into a structure from the Materials Project or the Crystallography Open Database and relaxing it with the learned potential PET-OMat"}, "ground_state": {"method": "r²SCAN", "program": "dft", "energy_above_hull_meV_per_atom": 68, "magnetic_order": "ferrimagnetic", "kind_of_order_is_decided_in_this_method": false}, "notes_on_the_results": {"notes": ["An oxide or a halide without a gap is often a false metal, whose couplings can be far from the real crystal's.", "In this calculation it is a metal. The moment on O (0.21 μB) counts as induced, and not as a spin. Induced moments are by Hirshfeld's partitioning.", "All of one atom's couplings add up to: Cu +38.9 meV. In such a sum each counts as positive where it favours this order. The model fades them out between 12 and 24 Å, and each sum is of the faded ones, though the chief couplings are given whole. Pairs that the crystal's symmetry relates have different couplings in this order, which no Heisenberg model on a rigid lattice would give. One cause may be that the order strains the cell, so that the pairs' lengths differ from those listed by up to 0.20 Å. The couplings are therefore averaged, and then add up to: Cu +18.9 meV. In the model, parallel spins lie 29 meV per spin above this order, with the structure held.", "Cooled in UppASD, the model ends in a spiral or canted state, 0.79 meV per spin below this order. That gain is 7.7% of the cooled state's energy. In that state the Cu–Cu pairs at 3.19 Å that are parallel in this order have a mean cosine of +0.40, and the Cu–Cu pairs at 5.52 Å that are parallel in this order have a mean cosine of +0.40. That is for the averaged couplings. With those that were calculated, a small turn lowers this order's energy markedly, so a canted state or another order may lie lower.", "In a classical Monte Carlo (UppASD) the cooled state orders at 60 K, against 86 K in mean field. Since that state isn't the collinear order that was calculated, neither of its temperatures is given as a value. Couplings from small turns may not hold so far from the calculated order, so they suggest only that turning some spins would lower it. Moments this small change their size as they turn, which the model leaves out, so the temperatures may be wrong by a factor of two or more. In a ferrimagnet the Curie–Weiss temperature describes only the susceptibility far above the transition, and says little about the transition itself.", "The response is on a k-mesh of 512 points, with a smearing of 0.1 eV.", "A metal's distant couplings converge slowly. In our test on 142 metals of up to 16 atoms, by the force theorem, a k-mesh 1.5 times as fine, with the couplings faded out by 36 Å, changed the mean-field temperature by a median 1%. It changed those stiffnesses and magnon speeds that we would give as values by a median 3%, and one in ten by over 14%, and it reversed the order's stability against small turns in 9 of the metals.", "The remaining notes are on the crystal's structure and ground state.", "The magnetic order is undecided, since most of the net moment is that of Cu spins, alone or in chains or layers, on which the other spins' couplings largely cancel, and no order was obtained that differs only in that these alternate.", "In its magnetic order, a distortion strains the crystal by up to 2.1% and shifts atoms by up to 0.08 Å, which is averaged out in the structure that is given."]}, "run_times": {"this_property": ["r²SCAN single point (15 atoms, 72 k-points, spin-polarised, light settings): 14 s on 4 vCPUs (AMD EPYC).", "r²SCAN single point with exchange couplings (15 atoms, 8×8×8 k-mesh, spin-polarised): 15 min on 16 vCPUs (Intel Xeon).", "UppASD, classical Heisenberg Monte Carlo temperature scan with the model's ground state (5 spins and 3,956 couplings per cell, supercells of some thousands of spins): 8.3 min on 2 vCPUs (AMD EPYC).", "Together these used 4.3 vCPU-hours."]}}